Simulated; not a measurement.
{"formula": "YIrO4", "space_group": "P2_1/c", "property": "surface energy and band edges", "of": {"face": "(1 0 -1)", "termination": "2 O, with O at 0.26 Å beneath it as cut"}, "method": {"name": "r²SCAN on a slab, with HSE06 for the band edges that are marked so", "program": "dft", "known_error": "Magnets with a gap are untested, and on ten faces of other crystals ionisation energies were on average 0.8 eV too low in r²SCAN and 0.4 eV off in HSE06, and up to 1.7 and 1.1 too low."}, "notes": ["The band edges given are the crystal's own.", "The surface stress is rough: in our test on one face of a metal, it went from 0.8 to 1.9 N/m with the mesh and the thickness.", "The moments are sizes, for each element's outermost atoms, however deep those lie. Each is within a sphere whose radius is about 0.4 of its atom's shortest bond, so a change in that bond at the face changes the value by that alone.", "The cut breaks 11.6 Y–O (2.33 to 2.54 Å) and 7.8 Ir–O (1.97 to 2.00 Å) bonds per nm², for the two new faces together.", "The slab's atoms weren't shaken in DFT, so any distortion that orders the orbitals at the face may have been missed. In our tests with a U on six faces whose ions have a choice of orbitals, shaking lowered two surface energies, by 12 and 23%.", "The slab is bare and stoichiometric. A learned potential (PET-OMat) chose its cut and starting positions, from which r²SCAN relaxed it, with its middle held. A reconstruction may have been missed.", "The remaining notes are on the crystal's structure and ground state.", "The ground state's two gaps alone don't show whether spin–orbit coupling has inverted the bands.", "The magnetic orders were compared without spin–orbit coupling, which is strong on Ir, and can change which is lowest.", "r²SCAN can choose the wrong magnetic order, or give one to a crystal that really has none."], "caution": "Some of these results are doubtful; see the notes after them.", "values": {"surface_energy_J_per_m2": 1.66, "ionisation_energy_eV": 5.96, "electron_affinity_eV": 5.78, "ionisation_energy_hse06_eV": 6.71, "electron_affinity_hse06_eV": 5.52, "work_function_eV": 5.8, "gap_at_face_eV": 0.0, "tensile_surface_stress_averaged_over_directions_N_per_m": 0.7, "outer_atoms_move_out_from_slab_middle_A": {"O": -0.01}, "moment_within_spheres_of_topmost_atoms_μB": {"Ir": 0.1}, "their_moment_within_spheres_in_the_crystal_μB": {"Ir": 0.71}}, "structure": {"cell": {"a": 7.524, "b": 5.334, "c": 7.335, "beta": 98.94}, "sites": [["Y", "4e", 0.1523, 0.2205, 0.392], ["Ir", "4e", 0.338, 0.7292, 0.1995], ["O", "4e", 0.1121, 0.5257, 0.1764], ["O", "4e", 0.1873, 0.0122, 0.1205], ["O", "4e", 0.3328, 0.6228, 0.9445], ["O", "4e", 0.4399, 0.0976, 0.8049]], "relaxed_in": "r²SCAN", "starting_structure": "a calculated one from the Alexandria database", "slab": {"atoms": 72, "thickness_A": 16.9, "surface_cell": {"a": 5.33, "b": 9.66, "gamma": 90.0}}}, "ground_state": {"method": "r²SCAN", "program": "dft", "energy_above_hull_meV_per_atom": 11, "magnetic_order": "antiferromagnetic"}, "notes_on_the_results": {"notes": ["Those differ slightly, which adds to the error of any difference between the runs, and can by itself fail a check.", "The final run leaves forces of up to 0.64 eV/Å, so the slab isn't fully relaxed.", "The slab was started in the crystal's magnetic order, and no other was tried, but the spins of some Ir atoms near a face turned over.", "The slab has no gap. That may be because its faces have states of their own, but also because its d or f electrons have filled other orbitals than in the crystal, so all its values are doubtful.", "HSE06 was run on a mesh that is coarse for a slab with no gap, so its band edges are less sure.", "The values leave out spin–orbit coupling, which takes the crystal's gap from 0.18 to 0.10 eV, and can move both band edges. If it inverts the bands, the real face may have states that cross the gap.", "Another cut of this face gives 1.66 J/m².", "The remaining notes are on the crystal's structure and ground state.", "Without a U, the gap in r²SCAN of a compound with moments on an open d shell can be several times too narrow.", "By the formula's charges, its Ir has four 5d electrons, and in an octahedron spin–orbit coupling usually leaves such an ion with no moment (J = 0). So the real crystal may well have no moments on Ir, and no order of them. In our tests K₂OsBr₆ and Ba₂YIrO₆ kept their moments even with the coupling, though both are really non-magnetic (Warzanowski et al., doi:10.1103/PhysRevB.108.125120, 2023; and Hammerath et al., arXiv:1707.06027, 2017)."]}, "run_times": {"this_property": ["The learned potential PET-OMat, first guess at the structure, which DFT may not use (24 atoms): 9 s on 4 vCPUs (Intel Xeon).", "The learned potential PET-OMat, screening and relaxations of candidate slabs, 4 runs: from 3.5 min (at most 96 atoms, 1 face) to 8.2 min (at most 96 atoms, 13 faces) on 16 vCPUs, summing to 21 min.", "r²SCAN relaxation in a fixed cell, 7 runs (15 k-points, spin-polarised, cell with vacuum): from 53 s (48 atoms, 5 steps) to 4.9 min (72 atoms, 9 steps) on 16 vCPUs, summing to 18 min.", "r²SCAN single point, 15 runs (spin-polarised): from 19 s (48 atoms, 6 k-points, cell with vacuum) to 3.6 min (72 atoms, 18 k-points, cell with vacuum) on 16 vCPUs (AMD EPYC), summing to 19 min.", "r²SCAN single point with band energies, 5 runs (spin-polarised): from 19 s (24 atoms, 64 k-points, bands at 1 k-point) to 4.5 min (72 atoms, 18 k-points, bands at 22 k-points, cell with vacuum) on 16 vCPUs (AMD EPYC), summing to 16 min.", "r²SCAN single point with band energies (24 atoms, 24 k-points, bands at 1 k-point, spin-polarised): 22 s on 4 vCPUs (AMD EPYC).", "HSE06 single point with band energies (24 atoms, 24 k-points, bands at 4 k-points, spin-polarised): 1.7 min on 16 vCPUs (AMD EPYC).", "HSE06 single point, 4 runs (48 atoms, spin-polarised, cell with vacuum): from 3.4 min (6 k-points) to 4.3 min (9 k-points) on 16 vCPUs (AMD EPYC), summing to 15 min.", "r²SCAN relaxation in a fixed cell, with its SCF unconverged (48 atoms, 15 k-points, spin-polarised, cell with vacuum): 10 min on 16 vCPUs (AMD EPYC).", "r²SCAN relaxation in a fixed cell (48 atoms, 15 k-points, spin-polarised, cell with vacuum, 14 steps): 59 min on 32 vCPUs (AMD EPYC).", "Together these used 58 vCPU-hours.", "These runs were for 4 cuts of its faces together."]}}